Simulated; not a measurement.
{"formula": "Y2ScSe4", "space_group": "Imma", "property": "Bader charges", "method": {"name": "r²SCAN+rVV10, with Bader's analysis of the density", "program": "our DFT code", "known_error": "In our tests on over 100 crystals, our DFT code's and VASP's mean charges of an element differed by 0.01 e in the median, and by about 0.3 e at most, in perchlorates, where our DFT code's match a calculation with all the electrons."}, "notes": ["Sites are numbered by element in the order of the structure's list, and are given only where an element's atoms differ by 0.05 e or more.", "A Bader charge is not an oxidation state: in a salt it's usually smaller, and in an alloy it also counts how the atoms share the space.", "Our own script averages the atoms' charges, and gives any maximum of the density on a bond between two like atoms of a non-metal or metalloid to those atoms.", "Electrons between the atoms, as in an electride, count as an atom's unless the density has a maximum there."], "values": {"mean_charges_e": {"Y": 1.86, "Sc": 1.72, "Se": -1.36}, "charges_of_unlike_sites_e": {"Se1": -1.41, "Se2": -1.31}, "mean_basin_volumes_Å3": {"Y": 15.1, "Sc": 11.4, "Se": 33.3}}, "structure": {"cell": {"a": 7.921, "b": 7.986, "c": 11.057}, "sites": [["Y", "4a", 0, 0, 0], ["Y", "4c", 0.25, 0.25, 0.25], ["Sc", "4d", 0.25, 0.25, 0.75], ["Se", "8h", 0, 0.0095, 0.7416], ["Se", "8i", 0.2458, 0.25, 0.5054]], "relaxed_in": "r²SCAN+rVV10", "starting_structure": "a calculated one from the Alexandria database"}, "ground_state": {"method": "r²SCAN+rVV10", "program": "our DFT code", "energy_above_hull_meV_per_atom": 21, "magnetic_order": "none"}, "run_times": {"this_property": ["Our DFT code, r²SCAN+rVV10 single point with Bader charges (14 atoms, 300 k-points): 19 s on 16 vCPUs (AMD EPYC)."]}}